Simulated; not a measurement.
{"formula": "MnRhAsO6", "space_group": "P-31c", "property": "magnetic ground state among collinear orders", "method": {"name": "r²SCAN+U (U = 1.7 eV on Mn)", "program": "dft", "known_error": "On oxides and halides with a U in our tests, it told rightly whether a magnet has a net moment or is an antiferromagnet in 158 of 184, missed measured ordered moments by 0.3 μB on average, and gave an order to 10 of 11 that really have none. Its competing phases and elements may have used one too. Put on one zero, their energies agreed within 0.13 meV per atom in nine of ten, but about one magnetic run in fifty ended in another state."}, "notes": ["The moments are spins alone, and a site's is that within a sphere whose radius is about 0.4 of its atom's shortest bond. That holds only a third to three quarters of a 4d or 5d ion's spin.", "The polarisation is averaged over about 0.1 eV."], "caution": "Some of these results are doubtful; see the notes after them.", "structure": {"cell": {"a": 4.938, "c": 8.734}, "sites": [["Mn", "2b", 0, 0, 0], ["Rh", "2c", "1/3", "2/3", 0.25], ["As", "2d", "2/3", "1/3", 0.25], ["O", "12i", 0.0186, 0.3624, 0.6328]], "relaxed_in": "r²SCAN+U (U = 1.7 eV on Mn)", "starting_structure": "a calculated one from the Alexandria database"}, "values": {"magnetic_order": "ferrimagnetic", "kind_of_order_is_decided_in_this_method": false, "net_moment_μB_per_formula_unit": 3.0, "magnetisation_T": 0.38, "site_moments_μB": {"Mn": 3.85, "Rh": -0.53, "O": -0.11}, "spin_polarisation_at_fermi_level_percent": 100, "whole_band_gap_of_the_insulating_spin_eV": 2.91, "list_of_orders": [{"order": "parallel spins on Mn with Rh opposed", "energy_meV_per_magnetic_atom": 0}, {"order": "spins opposed in none of the Mn–Mn pairs at 4.37 Å and 1/3 at 4.94 Å", "energy_meV_per_magnetic_atom": 34}, {"order": "spins opposed in none of the Mn–Mn pairs at 4.37 Å and 2/3 at 4.94 Å (0.3 μB on Rh)", "energy_meV_per_magnetic_atom": 64}, {"order": "spins opposed in all of the Mn–Mn pairs at 4.37 Å and 2/3 at 4.94 Å (0.3 μB on Rh)", "energy_meV_per_magnetic_atom": 75}]}, "ground_state": {"method": "r²SCAN+U", "program": "dft", "energy_above_hull_meV_per_atom": 93}, "notes_on_the_results": {"notes": ["By their coarse meshes of k-points, the list's energies can be several meV off.", "Spins are opposed in all of the Mn–Rh pairs at 3.59 Å and in none of the Mn–Mn pairs at 4.37 Å.", "This is the lowest state found from 14 collinear starts. The list's distances and energies, per Mn or Rh atom, are from rougher runs with fewer k-points, on the structure relaxed from parallel spins. With the two compared states relaxed and with the full k-points, the best other state of short period whose large spins aren't parallel (spins opposed in none of the pairs at 4.37 Å and 2/3 at 4.94 Å) lies 28 meV per Mn or Rh atom higher. An order that turns over less often, as with two layers up and two down, or unevenly, as with one spin in four, lies closer to parallel spins, at +13.5 meV per Mn or Rh atom with the full k-points, but isn't counted as the best other state. The list leaves out further states, from +79 up.", "The best other state, which lay at +64 meV per Mn or Rh atom in the rougher runs, has relaxed into a structure that differs from the ground state's by a strain of up to 1.8% and shifts of up to 0.14 Å. A start with parallel spins that is relaxed from there reaches no clearly lower form.", "The electrons with a U may settle in several states, and this is the lowest that a search found in this cell.", "It is a half-metal, with its gap in the minority spin.", "The crystal comes out as a metal with its U, which suits insulators: a U favours moments, and an order of charges or orbitals that would open a gap can be missed.", "The ground state leaves out spin–orbit coupling, which is strong on Rh, and can change or remove the moments, and with them the order and any gap."]}}